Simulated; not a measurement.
{"formula": "MnAs2O6", "space_group": "P-31m", "property": "magnetic ground state among collinear orders", "method": {"name": "r²SCAN+U (U = 1.7 eV on Mn)", "program": "dft", "known_error": "On oxides and halides with a U in our tests, it told rightly whether a magnet has a net moment or is an antiferromagnet in 158 of 184, missed measured ordered moments by 0.3 μB on average, and gave an order to 10 of 11 that really have none."}, "notes": ["The moments are spins alone, and a site's is that within a sphere whose radius is about 0.4 of its atom's shortest bond.", "In our tests on oxides of divalent Mn or Ni, the gap in r²SCAN with a U was mostly too narrow, by up to 1.8 eV."], "caution": "Some of these results are doubtful; see the notes after them.", "values": {"magnetic_order": "antiferromagnetic", "kind_of_order_is_decided_in_this_method": true, "net_moment_μB_per_formula_unit": 0.0, "site_moments_μB": {"Mn": [4.34, -4.34]}, "list_of_orders": [{"order": "the ground state's order (spins opposed in half of the Mn–Mn pairs at 4.71 Å and 2/3 at 4.81 Å)", "energy_meV_per_magnetic_atom": -4.4}, {"order": "spins opposed in all of the Mn–Mn pairs at 4.71 Å and none at 4.81 Å", "energy_meV_per_magnetic_atom": -4.0}, {"order": "spins opposed in none of the Mn–Mn pairs at 4.71 Å and 2/3 at 4.81 Å", "energy_meV_per_magnetic_atom": -3.5}, {"order": "spins opposed in all of the Mn–Mn pairs at 4.71 Å and 2/3 at 4.81 Å", "energy_meV_per_magnetic_atom": -2.8}, {"order": "parallel spins", "energy_meV_per_magnetic_atom": 0}]}, "structure": {"cell": {"a": 4.811, "c": 4.711}, "sites": [["Mn", "1a", 0, 0, 0], ["As", "2d", "1/3", "2/3", 0.5], ["O", "6k", 0.369, 0, 0.284]], "relaxed_in": "r²SCAN+U (U = 1.7 eV on Mn)", "starting_structure": "a calculated one from the Materials Project"}, "measured": ["The measured magnetic order is antiferromagnetic, incommensurate, with k = (0.055, 0.389, 0.136), by neutron diffraction, on a powder, at low temperature (Nakua and Greedan, Journal of Solid State Chemistry, 1995).", "A real order can be non-collinear, or repeat over a longer distance than any of the few arrangements that are calculated."], "ground_state": {"method": "r²SCAN+U", "program": "dft", "energy_above_hull_meV_per_atom": 0}, "notes_on_the_results": {"notes": ["By their coarse meshes of k-points, the list's energies can be several meV off.", "Spins are opposed in half of the Mn–Mn pairs at 4.71 Å and in 2/3 at 4.81 Å.", "This is the lowest state found from six collinear starts. The list's distances and energies, per Mn, are from rougher runs with fewer k-points, on the structure relaxed from parallel spins. With the full k-points, and relaxed only where that promised a gain, this state lies 4.4 meV per Mn below parallel spins."]}}